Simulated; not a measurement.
{"formula": "Pd(BF4)F", "space_group": "C2/c", "property": "refractive index and optical absorption", "method": {"name": "r²SCAN+rVV10 by independent particles, moved to HSE06's gap, without excitons, local fields, phonons or spin–orbit coupling", "program": "dft", "known_error": "In our tests on 54 crystals with direct gaps over 1.2 eV, it missed the refractive index measured below the gap by 3% on average, while Abbe numbers were about a quarter too high, and absorption near the edge was often only half the measured."}, "notes": ["If this gap lies between the filled and the empty d levels of Pd, excitations within that shell can absorb light far below it.", "The onsets share the error of HSE06's gap. We have no test on such crystals, and in our tests on nine compounds of Pd, Pt or Ir without moments, none an oxide, fluoride or chloride, HSE06 missed the measured gap by 0.3 eV on average, either way.", "Coordinates of k are in the reciprocal axes of the conventional cell.", "The remaining notes are on the crystal's structure and ground state.", "In our tests on compounds of Rh, Ir, Pd, Pt or Au with oxygen or a halogen, the gap in r²SCAN+rVV10 was typically 30 to 50% narrower than HSE06's, which may itself be too wide."], "caution": "Some of these results are doubtful; see the notes after them.", "structure": {"cell": {"a": 8.141, "b": 7.11, "c": 6.894, "beta": 119.63}, "sites": [["Pd", "4a", 0, 0, 0], ["B", "4e", 0, 0.3647, 0.25], ["F", "4e", 0, 0.8687, 0.25], ["F", "8f", 0.1051, 0.239, 0.1826], ["F", "8f", 0.1294, 0.4649, 0.4264]], "relaxed_in": "r²SCAN+rVV10", "starting_structure": "a calculated one from the Alexandria database"}, "values": {"refractive_index_at_long_wavelengths": 1.61, "electronic_permittivity": 2.6, "refractive_index_at_589_nm": 1.65, "refractive_index_at_589_nm_by_polarisation": {"perpendicular to the bc plane": 1.48, "along b": 1.58, "along c": 1.88}, "birefringence_at_long_wavelengths": 0.322, "birefringence_at_589_nm": 0.396, "abbe_number": 16, "onset_of_direct_absorption_at_1_per_μm_eV": 3.2, "onset_above_band_gap_eV": 0.05, "onset_of_direct_absorption_at_10_per_μm_eV": 3.99, "direct_absorption_at_589_nm_per_μm": 0, "efficiency_of_an_ideal_solar_cell_0.5_μm_thick_by_direct_absorption_percent": 2.8}, "ground_state": {"method": "r²SCAN+rVV10", "program": "dft", "energy_above_hull_meV_per_atom": 38, "magnetic_order": "none"}, "notes_on_the_results": {"notes": ["Every transition is moved up by 1.96 eV, which makes the least direct gap 3.16 eV, as in HSE06. That is also its band gap, to within 0.02 eV.", "The transition across r²SCAN+rVV10's least direct gap, at a point near k = (0.56, 0, −0.03), is forbidden or nearly so: its Kane energy 2|p|²/m is under 0.01 eV. No transition at that point up to 3.0 eV higher has a mean Kane energy of 1 eV.", "Some polarisation reaches 1 per μm at 3.17 eV, and at 3.32 eV all of them do, a spread of 0.15 eV. The first polarisation lies at 14° from a and the last nearly perpendicular to the ab plane, 82° apart.", "Up to 10 eV, the mean ε₂, smoothed by 0.1 eV, has peaks of 0.50 at 3.6 eV, 3.3 at 4.4 eV, 1.7 at 7.6 eV and 1.6 at 8.3 eV.", "Sunlight (AM1.5G) offers 1.2 mA/cm² above the band gap of 3.15 eV, of which a film 500 nm thick on a mirror, with no reflection at its front, absorbs 1.1. With only the radiative loss of a perfect absorber with that gap, a film's efficiency would be 2.8%. That is as uncertain as the absorption near the edge.", "The shift exceeds the gap that it corrects, so the strength of the absorption near the edge is uncertain. Local fields would lower the index and the absorption most for light polarised perpendicular to its chains.", "Spin–orbit coupling, which is left out, narrows the band gap by 0.07 eV, and may move the onsets by as much.", "The remaining notes are on the crystal's structure and ground state.", "The crystal lies 38 meV per atom above another structure of this formula, one from our own calculations in space group P4/n."]}, "run_times": {"this_property": ["HSE06 single point with band energies (14 atoms, 100 k-points, bands at 7 k-points): 21 s on 16 vCPUs (AMD EPYC).", "r²SCAN+rVV10 single point with independent-particle optics (14 atoms, 100 k-points, 106 bands, k·p interpolation between the k-points): 56 s on 4 vCPUs (AMD EPYC).", "r²SCAN+rVV10 single point with independent-particle optics (14 atoms, 100 k-points, 1 k-point for the optics, 29 empty bands): 21 s on 4 vCPUs (AMD EPYC).", "Together these used 11 vCPU-minutes."]}}